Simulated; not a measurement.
{"formula": "Ag2CrTe4", "space_group": "Imma", "property": "orbital make-up of the electronic states", "method": {"name": "r²SCAN+rVV10, with Löwdin's projections of the states", "program": "our DFT code", "known_error": "In our tests on 61 crystals, our DFT code and VASP agreed within 0.05 eV on a centre and 1 point on a share nine times in ten, but another choice of orbitals often changes a share by 10 to 60% of itself, and typically moves a centre by 0.1 eV, or by 0.3 for an early metal's d and 0.7 for a metal's p."}, "notes": ["Our DFT code projects the states on free atoms' orbitals, made orthogonal by Löwdin's method, and our own script averages over energy, so counts and shares are approximate.", "A shell's centre is the mean energy of the middle 80% of its filled states, over all its element's atoms, and its marks are the means around their 10% and 90% points. Its count includes its share of the bonds, so a formally empty shell has one too.", "Energies are from the Fermi level, and states are counted down to −12 eV, or −17 for Cr 3d, Te 5s and Te 5p. A shell may have gaps between its marks, so its centre is a mean and needn't be a level. Weight in a distant band can pull a mark far out, and the centre too.", "Densities of states are of both spins, and are converged to about 5%, except beside narrow peaks and in dips. Those at the Fermi level are averaged over about 0.1 eV, so beside a steep edge they take in its tail.", "The rest of the states lies in shells that aren't named, such as most elements' outer s, or in no orbital, as between the atoms. Most metals' empty p shells aren't projected on, so their neighbours' counts and shares take in part of that weight.", "These states are calculated without spin–orbit coupling, which would split Te 5p.", "The remaining notes are on the crystal's structure and ground state.", "r²SCAN+rVV10 can give a metal moments that are too large, or that the real one lacks, and can choose the wrong order."], "values": {"filled_shells": {"Ag 4d": {"electrons_per_atom": 9.8, "centre_eV": -4.79, "lower_mark_eV": -5.5, "upper_mark_eV": -3.3}, "Cr 3d": {"electrons_per_atom": 4.9, "centre_eV": -2.21, "lower_mark_eV": -4.3, "upper_mark_eV": -1.2}, "Te 5s": {"electrons_per_atom": 1.8, "centre_eV": -11.32, "lower_mark_eV": -12.1, "upper_mark_eV": -8.2}, "Te 5p": {"electrons_per_atom": 4.4, "centre_eV": -2.79, "lower_mark_eV": -5.3, "upper_mark_eV": -0.7}}, "states_at_the_fermi_level_per_eV_per_atom": 0.52, "mean_states_per_eV_per_atom_in_ranges_from_the_fermi_level": {"−1.5 to 0 eV": 0.58, "−0.3 to 0 eV": 0.51, "0 to 0.3 eV": 0.49, "0 to 1.5 eV": 0.38}, "shares_at_the_fermi_level_percent": {"Te 5p": 78, "Ag 4d": 10, "Cr 3d": 6, "Te 5s": 2, "the rest": 4}, "states_at_the_fermi_level_per_eV_per_atom_of_its_element": {"Ag 4d": 0.18, "Cr 3d": 0.22, "Te 5s": 0.014, "Te 5p": 0.71}}, "structure": {"cell": {"a": 7.98, "b": 8.409, "c": 11.462}, "sites": [["Ag", "4a", 0, 0, 0], ["Ag", "4e", 0, 0.25, 0.6349], ["Cr", "4c", 0.25, 0.25, 0.25], ["Te", "8h", 0, 0.0321, 0.2496], ["Te", "8i", 0.2353, 0.25, 0.0151]], "relaxed_in": "r²SCAN+rVV10", "starting_structure": "a calculated one from the Alexandria database"}, "ground_state": {"method": "r²SCAN+rVV10", "program": "our DFT code", "energy_above_hull_meV_per_atom": 80, "magnetic_order": "antiferromagnetic"}, "notes_on_the_results": {"notes": ["Within 1.5 eV of the Fermi level the density of states, per eV and atom and averaged over about 0.1 eV, is highest (1.10) at the lower end of that range. Within 1.5 eV of the Fermi level it is lowest (0.042) at +0.90 eV."]}, "run_times": {"this_property": ["Our DFT code, r²SCAN+rVV10 single point with density of states (28 atoms, 75 k-points, 432-point k-mesh for the density of states, spin-polarised): 3.0 min on 16 vCPUs (AMD EPYC)."]}}